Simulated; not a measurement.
{"formula": "La5Ge3", "space_group": "P6_3/mcm", "property": "relaxed structure and ground state", "method": {"name": "B3LYP", "program": "dft", "in_general": "The crystal is relaxed with density functional theory in a plane-wave PAW code, using B3LYP, a hybrid functional that was fitted to molecules, with a fifth of exact exchange, with spin. DFT starts from a learned potential's guess (PET-MAD or PET-OMat) where that lies near the starting structure, and from the starting structure too where the guess goes far. A few collinear magnetic orders are tried wherever a moment survives, and the relaxation keeps the starting symmetry unless such an order lowers it. All this is at 0 K, for perfectly ordered crystals, without zero-point energy, spin–orbit coupling, a Hubbard U or long-range dispersion forces. Here r²SCAN relaxes each crystal first and searches its magnetic orders. B3LYP then relaxes it again on a coarser k-mesh, and its energy is corrected to the usual mesh by the change that r²SCAN shows between the two. In HSE06, where we tested it, that leaves an error of about 2 meV per atom in an insulator, and up to 20 in a metal. Where both functionals give a crystal no moments and a gap of over 0.15 eV, and r²SCAN shows that the coarser mesh displaces its structure, that is corrected in the same way."}, "notes": ["B3LYP began from r²SCAN's result, and ran on a coarser k-mesh. Its energy is corrected to the usual mesh by the change that r²SCAN shows between the two, which in a metal leaves it uncertain by 5 to 20 meV per atom."], "values": {"volume_Å3_per_atom": 32.0, "density_g_per_cm3": 5.92, "formation_energy_eV_per_atom": -0.803, "band_gap_eV": 0.0, "magnetic_order": "none"}, "structure": {"cell": {"a": 9.116, "c": 7.114}, "sites": [["La", "4d", "1/3", "2/3", 0], ["La", "6g", 0.2435, 0, 0.25], ["Ge", "6g", 0.6085, 0, 0.25]], "relaxed_in": "B3LYP", "starting_structure": "a calculated one from the Materials Project", "before_relaxation": {"space_group": "P6_3/mcm", "cell": {"a": 9.016, "c": 6.963}, "sites": [["La", "4d", "1/3", "2/3", 0], ["La", "6g", 0.2494, 0, 0.25], ["Ge", "6g", 0.6082, 0, 0.25]]}}, "notes_on_the_results": {"notes": ["Relaxed La₅Ge₃: space group P6_3/mcm, 16 atoms in the primitive cell, 32.00 Å³ per atom, 5.92 g/cm³", "Neighbours: La1 has 6 Ge at 3.33 Å and 8 La (2 at 3.56 and 6 at 3.94 Å). La2 has 5 Ge (2 at 3.12, 1 at 3.33 and 2 at 3.80 Å) and 6 La (2 at 3.84 and 4 at 3.94 Å). Ge has 9 La (2 at 3.12, 5 at 3.33 and 2 at 3.80 Å).", "Formation energy: −0.803 eV per atom, from double hcp La (space group P6_3/mmc) and Ge (space group Fd-3m).", "Magnetism: no moments. r²SCAN gives moments, which didn't survive in B3LYP. Weak ones can be lost as a run starts, so that isn't certain.", "r²SCAN had relaxed the crystal to 30.68 Å³ per atom.", "Band gap (B3LYP): none, so it is a metal."]}, "run_times": {"this_calculation": ["r²SCAN single point, 16 runs: from 10 s (16 atoms, 36 k-points) to 2.6 min (32 atoms, 40 k-points, spin-polarised, light settings) on 4 vCPUs, summing to 21 min.", "r²SCAN single point, 5 runs: from 13 s (16 atoms, 252 k-points) to 2.2 min (32 atoms, 48 k-points, spin-polarised, light settings) on 16 vCPUs, summing to 4.6 min.", "r²SCAN relaxation (16 atoms, 150 k-points, spin-polarised, 5 steps): 2.5 min on 16 vCPUs (AMD EPYC).", "r²SCAN relaxation (16 atoms, 96 k-points, 5 steps): 34 s on 4 vCPUs (AMD EPYC 9R45).", "B3LYP single point, 3 runs (16 atoms, 36 k-points): from 5.2 min to 14 min (spin-polarised) on 16 vCPUs, summing to 32 min.", "B3LYP relaxation, 3 runs (16 atoms, 36 k-points, 5 steps): from 12 min to 35 min (spin-polarised) on 16 vCPUs, summing to 78 min.", "Together these used 33 vCPU-hours."]}}